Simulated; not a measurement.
{"formula": "SrGeWO6", "space_group": "P312", "property": "electric field gradients and quadrupole couplings", "method": {"name": "r²SCAN", "program": "dft", "known_error": "In our tests on 74 crystals, 83 quadrupole couplings of various elements lay typically 10% from the measured ones, and within 25% four times in five, though small ones can be far off."}, "notes": ["The gradients are for atoms at rest. Vzz is the tensor's principal value of largest size. A coupling is the size of eQVzz/h, for the isotope's tabulated quadrupole moment Q (Stone, IAEA, INDC(NDS)-0833, 2021).", "Spin–orbit coupling is left out, which can move the gradients at and beside W. In our tests it moved some heavy elements' by next to nothing, and Bi's in Bi₂Se₃ by over half.", "We haven't compared a gradient at W with measurement, so the known error doesn't cover it.", "The remaining notes are on the crystal's structure and ground state.", "In a wide-gap oxide of Ti, V, Nb, Ta, Mo or W, the gap in r²SCAN is typically 0 to 15% below the measured edge of absorption, by our tests."], "values": {"sites": {"Sr": {"Vzz_1e21_V_per_m2": -3.2, "asymmetry": 0.0, "isotope": "87Sr", "quadrupole_coupling_size_MHz": 23.6, "highest_NQR_line_MHz": 3.93}, "Ge": {"Vzz_1e21_V_per_m2": -0.91, "asymmetry": 0.0, "isotope": "73Ge", "quadrupole_coupling_size_MHz": 4.32, "highest_NQR_line_MHz": 0.719}, "W": {"Vzz_1e21_V_per_m2": 7.52, "asymmetry": 0.0}, "O": {"Vzz_1e21_V_per_m2": 4.14, "asymmetry": 0.5, "Vzz_axis": "at 27° to its shortest bond (to Ge)", "isotope": "17O", "quadrupole_coupling_size_MHz": 2.56, "highest_NQR_line_MHz": 0.736}}}, "structure": {"cell": {"a": 5.102, "c": 5.355}, "sites": [["Sr", "1a", 0, 0, 0], ["Ge", "1d", "1/3", "2/3", 0.5], ["W", "1f", "2/3", "1/3", 0.5], ["O", "6l", 0.0035, 0.3885, 0.6994]], "relaxed_in": "r²SCAN", "starting_structure": "a calculated one from the Open Quantum Materials Database"}, "ground_state": {"method": "r²SCAN", "program": "dft", "energy_above_hull_meV_per_atom": 90, "magnetic_order": "none"}, "notes_on_the_results": {"notes": ["By Löwdin's projections, O's p orbital along the axis of Vzz holds 1.59 electrons, and the two across it 1.68 each on average. These counts move charge from anions to cations, so they compare only between sites with like neighbours, and to about 0.03 electron. In our tests an imbalance of under 0.2 electron followed the gradient poorly."]}, "run_times": {"this_property": ["r²SCAN single point with electric field gradients (9 atoms, 448 k-points): 12 s on 4 vCPUs (AMD EPYC).", "r²SCAN single point (9 atoms, 448 k-points): 16 s on 4 vCPUs (AMD EPYC).", "Together these used 1.9 vCPU-minutes."]}}